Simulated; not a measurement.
{"formula": "ScRh4Zn3", "space_group": "R-3m", "property": "orbital make-up of the electronic states", "method": {"name": "r²SCAN, with Löwdin's projections of the states", "program": "our DFT code", "known_error": "In our tests on 61 crystals, our DFT code and VASP agreed within 0.05 eV on a centre and 1 point on a share nine times in ten, but another choice of orbitals often changes a share by 10 to 60% of itself, and typically moves a centre by 0.1 eV, or by 0.3 for an early metal's d and 0.7 for a metal's p."}, "notes": ["Our DFT code projects the states on free atoms' orbitals, made orthogonal by Löwdin's method, and our own script averages over energy, so counts and shares are approximate.", "A shell's centre is the mean energy of the middle 80% of its filled states, over all its element's atoms, and its marks are the means around their 10% and 90% points. Its count includes its share of the bonds, so a formally empty shell has one too.", "In our tests against measurement (in arXiv:1505.05245 and arXiv:2007.11150), r²SCAN put the d states of Zn and Cd 1.6 to 3.2 eV too high.", "Energies are from the Fermi level, and states are counted down to −12 eV, or −17 for Sc 3d and Zn 3d. A shell may have gaps between its marks, so its centre is a mean and needn't be a level. Weight in a distant band can pull a mark far out, and the centre too.", "Densities of states are of both spins, and are converged to about 5%, except beside narrow peaks and in dips. Those at the Fermi level are averaged over about 0.1 eV, so beside a steep edge they take in its tail.", "The rest of the states lies in shells that aren't named, such as most elements' outer s, or in no orbital, as between the atoms. Most metals' empty p shells aren't projected on, so their neighbours' counts and shares take in part of that weight.", "The d shell of Sc is wide enough to take in part of the neighbours' states, so its weight in the filled states and at the Fermi level can be too high."], "structure": {"cell": {"a": 4.297, "c": 21.008}, "sites": [["Sc", "3a", 0, 0, 0], ["Rh", "6c", 0, 0, 0.1276], ["Rh", "6c", 0, 0, 0.3779], ["Zn", "3b", 0, 0, 0.5], ["Zn", "6c", 0, 0, 0.2503]], "relaxed_in": "r²SCAN", "starting_structure": "a calculated one from the Alexandria database"}, "values": {"filled_shells": {"Sc 3d": {"electrons_per_atom": 1.9, "centre_eV": -2.53, "lower_mark_eV": -5.2, "upper_mark_eV": -0.9}, "Rh 4d": {"electrons_per_atom": 8.6, "centre_eV": -2.11, "lower_mark_eV": -4.3, "upper_mark_eV": -0.7}, "Zn 3d": {"electrons_per_atom": 10.0, "centre_eV": -6.79, "lower_mark_eV": -7.1, "upper_mark_eV": -6.0}}, "states_at_the_fermi_level_per_eV_per_atom": 0.43, "mean_states_per_eV_per_atom_in_ranges_from_the_fermi_level": {"−1.5 to 0 eV": 1.17, "−0.3 to 0 eV": 0.51, "0 to 0.3 eV": 0.4, "0 to 1.5 eV": 0.25}, "shares_at_the_fermi_level_percent": {"Rh 4d": 67, "Sc 3d": 5, "Zn 3d": 1, "the rest": 26}, "states_at_the_fermi_level_per_eV_per_atom_of_its_element": {"Sc 3d": 0.18, "Rh 4d": 0.58, "Zn 3d": 0.017}}, "ground_state": {"method": "r²SCAN", "program": "our DFT code", "energy_above_hull_meV_per_atom": 3, "magnetic_order": "none"}, "notes_on_the_results": {"notes": ["Within 1.5 eV of the Fermi level the density of states, per eV and atom and averaged over about 0.1 eV, is highest (1.79) at −1.30 eV. Within 1.5 eV of the Fermi level it is lowest (0.15) at +1.05 eV."]}, "run_times": {"this_property": ["Our DFT code, r²SCAN single point with density of states (8 atoms, 10×10×10 k-mesh, 18×18×18 k-mesh for the density of states): 26 s on 16 vCPUs (AMD EPYC)."]}}